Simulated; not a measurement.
{"formula": "Ba2Cu3F10", "space_group": "C2/m", "property": "electric field gradients and quadrupole couplings", "method": {"name": "r²SCAN+U (U = 3 eV on Cu)", "program": "dft", "known_error": "In our tests on 74 crystals, none a known magnet or with a U, 83 quadrupole couplings lay typically 10% from the measured ones, but small ones can be far off, and in four salts with nearly degenerate d orbitals Fe's Mössbauer splittings were mostly 1.6 to 3 times too large."}, "notes": ["The gradients are for atoms at rest. Vzz is the tensor's principal value of largest size. A coupling is the size of eQVzz/h, for the isotope's tabulated quadrupole moment Q (Stone, IAEA, INDC(NDS)-0833, 2021). A site's number counts its element's sites in the structure's order.", "The gradients are those of the magnetic state, whose order, uneven filling of the orbitals or slight distortion can give a site a gradient or an asymmetry that the structure's symmetry forbids. Where it makes a site's atoms differ, the largest is given. An NQR line leaves out the hyperfine field of that order, which would split it.", "The remaining notes are on the crystal's structure and ground state.", "In our tests on five chlorides and bromides, the gap in r²SCAN with a U was up to 1.5 eV too narrow. We have tested no fluoride, whose gap may be several eV too narrow.", "r²SCAN+U can choose the wrong magnetic order, or give one to a crystal that really has none."], "caution": "Some of these results are doubtful; see the notes after them.", "structure": {"cell": {"a": 18.376, "b": 6.197, "c": 7.703, "beta": 113.14}, "sites": [["Ba", "4i", 0.1138, 0, 0.7123], ["Ba", "4i", 0.2131, 0, 0.3094], ["Cu", "4g", 0, 0.2395, 0], ["Cu", "4i", 0.3261, 0, 0.9899], ["Cu", "4i", 0.4234, 0, 0.5396], ["F", "4e", 0.25, 0.25, 0], ["F", "4h", 0, 0.2709, 0.5], ["F", "4i", 0.0264, 0, 0.2008], ["F", "4i", 0.2724, 0, 0.731], ["F", "4i", 0.3696, 0, 0.2595], ["F", "4i", 0.4719, 0, 0.8056], ["F", "8j", 0.1052, 0.2351, 0.0134], ["F", "8j", 0.1566, 0.26, 0.4894]], "relaxed_in": "r²SCAN+U (U = 3 eV on Cu)", "starting_structure": "a calculated one from the Alexandria database"}, "values": {"sites": {"Ba1": {"Vzz_1e21_V_per_m2": -6.32, "asymmetry": 0.45, "isotope": "137Ba", "quadrupole_coupling_size_MHz": 36.1, "highest_NQR_line_MHz": 18.6}, "Ba2": {"Vzz_1e21_V_per_m2": 3.54, "asymmetry": 0.58, "isotope": "137Ba", "quadrupole_coupling_size_MHz": 20.2, "highest_NQR_line_MHz": 10.7}, "Cu1": {"Vzz_1e21_V_per_m2": 29.3, "asymmetry": 0.06, "Vzz_axis": "along a (towards a neighbouring F)", "isotope": "63Cu", "quadrupole_coupling_size_MHz": 156, "highest_NQR_line_MHz": 77.9}, "Cu2": {"Vzz_1e21_V_per_m2": 26.3, "asymmetry": 0.18, "Vzz_axis": "towards a neighbouring F", "isotope": "63Cu", "quadrupole_coupling_size_MHz": 140, "highest_NQR_line_MHz": 70.2}, "Cu3": {"Vzz_1e21_V_per_m2": 32.6, "asymmetry": 0.02, "Vzz_axis": "towards a neighbouring F", "isotope": "63Cu", "quadrupole_coupling_size_MHz": 173, "highest_NQR_line_MHz": 86.7}, "F1": {"Vzz_1e21_V_per_m2": 6.84, "asymmetry": 0.18}, "F2": {"Vzz_1e21_V_per_m2": -4.6, "asymmetry": 0.01}, "F3": {"Vzz_1e21_V_per_m2": -4.29, "asymmetry": 0.22}, "F4": {"Vzz_1e21_V_per_m2": 9.87, "asymmetry": 0.08}, "F5": {"Vzz_1e21_V_per_m2": 13.3, "asymmetry": 0.09}, "F6": {"Vzz_1e21_V_per_m2": 10.0, "asymmetry": 0.8}, "F7": {"Vzz_1e21_V_per_m2": 8.0, "asymmetry": 0.48}, "F8": {"Vzz_1e21_V_per_m2": 4.68, "asymmetry": 0.26}}}, "ground_state": {"method": "r²SCAN+U", "program": "dft", "energy_above_hull_meV_per_atom": 21, "magnetic_order": "antiferromagnetic"}, "notes_on_the_results": {"notes": ["By Löwdin's projections, Cu1's d orbitals hold 9.15 electrons, and dxy + dx²−y² − (dxz + dyz)/2 − dz² is +0.81, with z along the axis of Vzz; Cu2's d orbitals hold 9.16 electrons, and dxy + dx²−y² − (dxz + dyz)/2 − dz² is +0.79, with z along the axis of Vzz; Cu3's d orbitals hold 9.13 electrons, and dxy + dx²−y² − (dxz + dyz)/2 − dz² is +0.83, with z along the axis of Vzz. These counts move charge from anions to cations, so they compare only between sites with like neighbours, and to about 0.03 electron. A positive imbalance makes Vzz more positive, but uneven p orbitals, which aren't counted, often outweigh it.", "Where the asymmetry is near 1, Vzz's sign and axis say little.", "The remaining notes are on the crystal's structure and ground state.", "The electrons with a U may settle in several states, and this is the lowest that a search found in this cell."]}, "run_times": {"this_property": ["r²SCAN+U single point with electric field gradients (60 atoms, 60 k-points, spin-polarised): 2.7 min on 16 vCPUs (AMD EPYC).", "r²SCAN+U single point (60 atoms, 60 k-points, spin-polarised): 4.7 min on 16 vCPUs (AMD EPYC).", "Together these used 2.0 vCPU-hours."]}}